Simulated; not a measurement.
{"formula": "Li3(NH)(NH2)", "space_group": "Pm", "property": "electric field gradients and quadrupole couplings", "method": {"name": "r²SCAN", "program": "dft", "known_error": "In our tests on 74 crystals, 83 quadrupole couplings of various elements lay typically 10% from the measured ones, and within 25% four times in five, though small ones can be far off."}, "notes": ["The gradients are for atoms at rest. Vzz is the tensor's principal value of largest size. A coupling is the size of eQVzz/h, for the isotope's tabulated quadrupole moment Q (Stone, IAEA, INDC(NDS)-0833, 2021). A site's number counts its element's sites in the structure's order.", "Our tests had no ²H, and no ¹⁴N in a molecule. Where water or a CH₃, NH₃ or NH₄ group turns, a measured coupling is an average, and can be far smaller.", "The remaining notes are on the crystal's structure and ground state.", "The gap in r²SCAN is typically 20 to 30% too narrow, by our tests."], "structure": {"cell": {"a": 3.689, "b": 3.401, "c": 5.17, "beta": 89.65}, "sites": [["Li", "1a", 0, 0, 0], ["Li", "1a", 0.1625, 0, 0.5655], ["Li", "1b", 0.5069, 0.5, 0.9179], ["N", "1a", 0.4734, 0, 0.213], ["N", "1b", 0.0298, 0.5, 0.7685], ["H", "1b", 0.8618, 0.5, 0.6101], ["H", "2c", 0.5776, 0.2315, 0.3139]], "relaxed_in": "r²SCAN", "starting_structure": "a calculated one from the Materials Project"}, "values": {"sites": {"Li1": {"Vzz_1e21_V_per_m2": 0.125, "asymmetry": 0.6, "isotope": "7Li", "quadrupole_coupling_size_MHz": 0.121, "highest_NQR_line_MHz": 0.064}, "Li2": {"Vzz_1e21_V_per_m2": 0.46, "asymmetry": 0.21, "isotope": "7Li", "quadrupole_coupling_size_MHz": 0.444, "highest_NQR_line_MHz": 0.224}, "Li3": {"Vzz_1e21_V_per_m2": -0.36, "asymmetry": 0.0, "isotope": "7Li", "quadrupole_coupling_size_MHz": 0.353, "highest_NQR_line_MHz": 0.176}, "N1": {"Vzz_1e21_V_per_m2": -7.76, "asymmetry": 0.74, "Vzz_axis": "at 90° to the line to its nearest atom, an H", "isotope": "14N", "quadrupole_coupling_size_MHz": 3.84, "highest_NQR_line_MHz": 3.59}, "N2": {"Vzz_1e21_V_per_m2": 7.25, "asymmetry": 0.17, "Vzz_axis": "towards a neighbouring H", "isotope": "14N", "quadrupole_coupling_size_MHz": 3.58, "highest_NQR_line_MHz": 2.84}, "H1": {"Vzz_1e21_V_per_m2": 3.82, "asymmetry": 0.01, "isotope": "2H", "quadrupole_coupling_size_MHz": 0.264, "highest_NQR_line_MHz": 0.198}, "H2": {"Vzz_1e21_V_per_m2": 3.8, "asymmetry": 0.13, "isotope": "2H", "quadrupole_coupling_size_MHz": 0.263, "highest_NQR_line_MHz": 0.206}}}, "ground_state": {"method": "r²SCAN", "program": "dft", "energy_above_hull_meV_per_atom": 22, "magnetic_order": "none"}, "notes_on_the_results": {"notes": ["By Löwdin's projections, N1's p orbital along the axis of Vzz holds 1.83 electrons, and the two across it 1.39 each on average; N2's p orbital along the axis of Vzz holds 1.32 electrons, and the two across it 1.77 each on average. These counts move charge from anions to cations, so they compare only between sites with like neighbours, and to about 0.03 electron. In our tests such counts followed large changes of a gradient, but not always those of about 10%."]}, "run_times": {"this_property": ["r²SCAN single point with electric field gradients (8 atoms, 560 k-points): 12 s on 4 vCPUs (Intel Xeon).", "r²SCAN single point (8 atoms, 560 k-points): 17 s on 4 vCPUs (Intel Xeon).", "Together these used 1.9 vCPU-minutes."]}}